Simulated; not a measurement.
{"molecule": "IrO2(OH)", "what": "The cross section and rate for the ionisation of hydroxodioxoiridium by electrons, with its polarisability, in the gas", "formula": "HIrO3", "ligands": {"OH": "hydroxo"}, "about": "Each species is calculated as one molecule in vacuum, in its lowest form found. Molecules are chosen to fill series, and some have never been made.", "series": ["The ions of MO2(OH), in the gas", "The ions of IrO2X, in the gas", "The ions of IrOₙ(OH), in the gas", "The ions of IrO2(OH)ₙ, in the gas"], "method": {"structure": "The lowest form found of the neutral, a singlet, from starts that the learned potential OrbMol-v2 proposed. It was relaxed in ωB97X-D3(BJ), in PySCF.", "cross_section": "The binary-encounter-Bethe (BEB) model of Kim and Rudd (Phys. Rev. A 50, 3954), a formula with no fitted constant, on the binding and kinetic energies of Hartree–Fock orbitals from PySCF 2.15.1. Those are in def2-TZVP. The level with the largest share (94%) of the orbital that ωB97X-D3(BJ)'s ion lacks is moved to ωB97M-V's vertical ionisation energy, as is any that lies above that, and the others keep Hartree–Fock's energies, which are often too deep. The rates depend strongly on those levels, so they're rougher than the peak. It's the total over all the ions that a collision gives, but leaves out excitation followed by autoionisation. Orbitals of like energies are listed together. Atoms beyond Ne have that basis uncontracted, and SBKJC core potentials, after Huo and Kim (Chem. Phys. Lett. 319, 576). Ionisation from those cores is left out.", "on_G₀W₀'s_levels": "The same sum, on ωB97X-D3(BJ)'s orbitals in that basis, with their binding energies from PySCF's G₀W₀ (density-fitted, by analytic continuation), and with no level moved. Each estimates a band of the photoelectron spectrum, without spin–orbit coupling, though beyond about 20 eV a real band often breaks up into satellites. Levels that DFT puts deeper than 40 eV only keep DFT's energies, and are marked so. A level's make-up is Löwdin's, in the free atoms' orbitals.", "dipole_and_polarisability": "ωB97M-V without its VV10 term, in PySCF, with all electrons in x2c-TZVPPall and diffuse functions. The polarisability is the electronic part alone, from the dipole in small static fields."}, "checks_against_measurements": ["On 1 measured peak cross section of a transition metal's compound, BEB on Hartree–Fock's levels is off by 0.30 Å² (2.0%), but that is too few to judge. BEB on G₀W₀'s levels is off by 9.7%.", "The rates, and the cross sections away from the peak, aren't checked.", "On 23 measured first photoelectron bands of transition metals' compounds (mostly closed shells), G₀W₀ is off by a mean of 0.25 eV (2.6%) and at most 0.7 eV, which passes the limit of 5% that was set beforehand. Their deeper levels aren't checked.", "On 16 measured polarisabilities (of hydrides, halides, three metallocenes and OsO4), ωB97M-V is off by a mean of 0.31 Å³ (3.6%), which passes the limit of 6% that was set beforehand, as do its trends. It had no case like this one, so this counts as unchecked."], "doubts": ["Some of these results are doubtful; see the notes after them."], "vertical_ionisation_energy_eV": {"ωB97M-V": 10.77, "PBE0-D3(BJ)": 10.63, "r²SCAN-D4": 10.36, "B2GP-PLYP-D3(BJ)": 11.85, "CCSD(T)": 10.7}, "Hartree–Fock_orbitals_[binding_eV,kinetic_eV,electrons]": [[12.3, 65.4, 2, "moved to the ionisation energy"], [13.0, 53.0, 2], [14.5, 61.6, 4], [15.0, 65.2, 2], [15.7, 60.1, 2], [17.5, 56.6, 4], [18.9, 58.7, 2], [19.5, 63.1, 2], [20.2, 54.3, 2], [35.4, 84.2, 2], [37.0, 76.1, 4], [71.6, 60.8, 4], [72.7, 59.9, 2], [119.7, 46.1, 2], [561.7, 794.7, 6]], "BEB_cross_section_Å²": {"12 eV": 0.0852, "15 eV": 0.439, "20 eV": 1.8, "30 eV": 4.49, "50 eV": 7.13, "70 eV": 8.08, "100 eV": 8.38, "200 eV": 7.35, "500 eV": 4.68, "1000 eV": 2.93}, "its_peak": {"eV": 98, "Å²": 8.39}, "BEB_rate_coefficient_for_Maxwellian_electrons_m³_per_s": {"kT = 2 eV": {"value": 7.3e-17, "with_the_methods'_highest_and_lowest_ionisation_energies": [5.1e-17, 8.6e-17]}, "kT = 3 eV": {"value": 7.8e-16, "with_the_methods'_highest_and_lowest_ionisation_energies": [6.5e-16, 8.6e-16]}, "kT = 5 eV": {"value": 6.6e-15, "with_the_methods'_highest_and_lowest_ionisation_energies": [6e-15, 6.9e-15]}, "kT = 10 eV": {"value": 4.3e-14, "with_the_methods'_highest_and_lowest_ionisation_energies": [4.1e-14, 4.4e-14]}}, "on_G₀W₀'s_levels": {"G₀W₀_levels_[binding_eV,kinetic_eV,electrons,make-up]": [[10.6, 67.9, 2, "50% Ir 5d, 45% O 2p"], [11.1, 50.9, 2, "59% Ir 5d, 21% Ir 6s"], [12.6, 65.4, 2, "99% O 2p"], [13.1, 64.4, 4, "96% O 2p"], [13.8, 59.9, 2, "69% O 2p, 26% Ir 5d"], [15.0, 60.3, 2, "58% O 2p, 36% Ir 5d"], [15.8, 55.7, 2, "51% O 2p, 48% Ir 5d"], [16.8, 61.6, 4, "56% O 2p, 32% Ir 5d"], [18.2, 55.6, 2, "59% O 2p, 25% Ir 5d"], [29.6, 85.8, 2, "89% O 2s"], [31.4, 77.0, 4, "75% O 2s"], [63.3, 61.0, 4, "99% Ir 5p", "DFT's"], [65.1, 60.1, 2, "96% Ir 5p", "DFT's"], [107.2, 46.9, 2, "98% Ir 5s", "DFT's"], [525.0, 793.9, 6, "100% O 1s", "DFT's"]], "BEB_cross_section_Å²": {"12 eV": 0.163, "15 eV": 0.947, "20 eV": 2.95, "30 eV": 6.04, "50 eV": 8.96, "70 eV": 9.91, "100 eV": 10.1, "200 eV": 8.68, "500 eV": 5.44, "1000 eV": 3.39}, "its_peak": {"eV": 92, "Å²": 10.1}, "BEB_rate_coefficient_for_Maxwellian_electrons_m³_per_s": {"kT = 2 eV": 1.4e-16, "kT = 3 eV": 1.4e-15, "kT = 5 eV": 1e-14, "kT = 10 eV": 6e-14}, "agreement": "Its first level, at 10.59 eV, is 3% below ωB97M-V's vertical ionisation energy without its spin–orbit shift. Its peak is 21% above that on Hartree–Fock's levels, and its rate at kT = 3 eV is 74% above theirs."}, "in_ωB97M-V": {"dipole_moment_D": 1.57, "mean_polarisability_Å³": 6.91}, "atoms_in_ωB97X-D3(BJ)_Å": "Ir 0.000 0.000 0.000; O 0.169 -1.636 -0.290; O 0.838 1.396 -0.372; O -1.508 0.362 1.060; H -2.279 0.519 0.498", "notes_on_the_results": {"doubts": ["The double hybrid lies 1.08 eV outside the other functionals' range for the vertical ionisation energy. Either side may be wrong, as where one determinant describes a species badly.", "In the reference determinant of B2GP-PLYP-D3(BJ), IrO2(OH)⁺ at the neutral's structure is a mixture of spins (⟨S²⟩ is 1.06, against 0.75 for a pure doublet), which makes B2GP-PLYP-D3(BJ) less sure."]}, "run_times": ["ωB97X-D3(BJ) relaxations of a neutral species, with its vibrations, and its single points in four functionals and with spin–orbit coupling, and its ions at that structure, its Hartree–Fock orbitals and its dipole in small fields, in PySCF (5 atoms): 1,235 s on 4 vCPUs (AMD EPYC).", "a repeat of a neutral's Hartree–Fock orbitals, in PySCF (5 atoms): 11 s on 16 vCPUs (AMD EPYC).", "ωB97X-D3(BJ) single points of a neutral and its cation, with the neutral's Hartree–Fock orbitals and G0W0 levels, in PySCF (5 atoms): 15 s on 4 vCPUs (AMD EPYC)."]}